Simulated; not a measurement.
{"formula": "Fe3Co2Pt3", "space_group": "Immm", "property": "band gap", "method": {"name": "HSE06, without phonons or spin–orbit coupling", "program": "dft", "known_error": "In our tests HSE06 closed several narrow gaps, of up to 0.3 eV, and an optical one of 0.75 eV. A zero can also be false where the real crystal has a lower symmetry."}, "notes": ["The remaining notes are on the crystal's structure and ground state.", "r²SCAN puts the magnetic metals Cr, Fe and Co too low in energy beside many of their compounds, so one that has been made can seem unstable, most of all where that element is among its competing phases.", "r²SCAN can give a metal moments that are too large, or that the real one lacks, and can choose the wrong order."], "structure": {"cell": {"a": 3.686, "b": 3.806, "c": 14.979}, "sites": [["Fe", "2a", 0, 0, 0], ["Fe", "4j", 0.5, 0, 0.3637], ["Co", "4i", 0, 0, 0.2507], ["Pt", "2c", 0.5, 0.5, 0], ["Pt", "4j", 0.5, 0, 0.1301]], "relaxed_in": "r²SCAN", "starting_structure": "a calculated one from the Alexandria database"}, "values": {"band_gap_eV": 0.0}, "ground_state": {"method": "r²SCAN", "program": "dft", "energy_above_hull_meV_per_atom": 70, "band_gap_eV": 0.0, "band_gap_with_spin_orbit_eV": 0.0, "magnetic_order": "ferromagnetic"}, "notes_on_the_results": {"notes": ["Neither spin has a gap at the Fermi level in HSE06.", "HSE06's result is from a start with a U on the d or f orbitals (but none in the result), which ends 8 meV per atom below the usual start, with no atom moved."]}, "run_times": {"this_property": ["HSE06 single point with band energies, 2 runs (8 atoms, 144 k-points, bands at 14 k-points, spin-polarised): 52 to 57 s each on 16 vCPUs (AMD EPYC).", "HSE06 single point (8 atoms, 144 k-points, spin-polarised): 32 s on 16 vCPUs (AMD EPYC).", "Together these used 38 vCPU-minutes."]}}